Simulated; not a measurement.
{"formula": "TmNiAl2", "space_group": "Cmcm", "property": "plasma frequency and Fermi velocity", "method": {"name": "r²SCAN", "program": "Our DFT code and BoltzTraP2 26.3.1", "known_error": "In our tests on 28 metals, its plasma frequencies missed the measured ones by 13% in the median and were mostly too high, most of all in the magnets Fe and FeSn, at 1.7 and 2.6 times the measured."}, "notes": ["BoltzTraP2 interpolated the bands from 672 irreducible k-points. The sums over the Fermi surface are at 300 K, without spin–orbit coupling. The plasma frequency is Drude's, unscreened. All electrons are taken to have one mean free path λ, which isn't calculated. Correlations that make electrons heavier are left out.", "The remaining notes are on the crystal's structure and ground state.", "Tm is calculated as trivalent, with its 4f electrons held in the core, so their moment and levels are left out. Its PAW file is pslibrary's, regenerated with an added f projector that was set by agreement with VASP."], "structure": {"cell": {"a": 4.018, "b": 9.963, "c": 6.811}, "sites": [["Tm", "4c", 0, 0.0621, 0.25], ["Ni", "4c", 0, 0.7852, 0.25], ["Al", "8f", 0, 0.3443, 0.0542]], "relaxed_in": "r²SCAN", "starting_structure": "a calculated one from the Materials Project"}, "values": {"plasma_frequency_eV": 4.05, "rms_fermi_velocity_1e5_m_per_s": 5.25, "resistivity_times_mean_free_path_1e-16_ohm_m2": 17.0, "lowest_plasma_frequency_eV": 3.21, "highest_plasma_frequency_eV": 4.94, "resistivity_times_mean_free_path_along_best_axis_1e-16_ohm_m2": 11.8, "resistivity_times_mean_free_path_along_worst_axis_1e-16_ohm_m2": 25.5}, "ground_state": {"method": "r²SCAN", "program": "our DFT code", "energy_above_hull_meV_per_atom": 0, "magnetic_order_without_4f_moments": "none"}, "notes_on_the_results": {"notes": ["The plasma frequency is 4.94 eV along a, 3.81 along b and 3.21 along c, with a root mean square of 4.05.", "The resistivity times λ is 11.8 × 10⁻¹⁶ Ω m² along a, 19.1 along b and 25.5 along c, with a harmonic mean of 17.0."]}, "run_times": {"this_property": ["Our DFT code, r²SCAN single point with band energies (8 atoms, 320 k-points, bands at 102 k-points): 15 s on 4 vCPUs (AMD EPYC).", "Our DFT code, r²SCAN single point with band energies, 4 runs (8 atoms, 320 k-points): from 8 s (bands at 264 k-points) to 21 s (bands at 672 k-points) on 16 vCPUs, summing to 48 s.", "BoltzTraP2, band interpolation and Boltzmann transport, 3 runs (8 atoms, 4 bands): from 4 s (102 irreducible k-points) to 5 s (672 irreducible k-points) on 4 vCPUs (Intel Xeon), summing to 14 s.", "Together these used 15 vCPU-minutes."]}}